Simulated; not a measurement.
{"formula": "Ca", "space_group": "Fm-3m", "property": "sound speeds, the Debye temperature, and rough estimates of the thermal conductivity", "method": {"name": "Christoffel's equation for sound, starting from the crystal as relaxed in PBEsol", "program": "dft", "run_in": "PBEsol", "by_quantity": ["Debye temperature, longitudinal speed of sound, transverse speed of sound: PBEsol, from the elastic constants"], "in_general": "The elastic constants, from strained cells in the ground state's own method, give the speeds and the Debye temperature. Cahill's model gives the conductivity of a glass, and Slack's formula a rough one for the crystal, with no scattering calculated and the anharmonicity guessed from Poisson's ratio. In our test on 51 measured crystals, with r²SCAN's elastic constants, Slack's was typically off by a factor of 2.6, either way. The ground state's own program gives the stresses. Our own scripts fit the elastic constants to them, and apply the published formulas."}, "structure": {"cell": {"a": 5.455}, "sites": [["Ca", "4a", 0, 0, 0]], "relaxed_in": "PBEsol", "starting_structure": "a measured one from the Crystallography Open Database"}, "values": {"longitudinal_sound_speed_of_a_polycrystal_in_km/s": 4.12, "shear_sound_speed_of_a_polycrystal_in_km/s": 2.18, "Debye_mean_of_the_sound_speeds_in_km/s": 2.38, "highest_sound_speed_in_any_direction_in_km/s": 4.54, "lowest_sound_speed_in_any_direction_in_km/s": 1.55, "acoustic_impedance_of_a_polycrystal_in_MRayl": 6.8, "Debye_temperature_from_the_elastic_constants_in_K": 206, "least_lattice_thermal_conductivity_at_300_K_by_Cahill's_model_in_W/(m_K)": 0.39, "lattice_thermal_conductivity_at_300_K_by_Slack's_formula_in_W/(m_K)": null}, "notes_on_the_results": {"notes": ["Sound, from the elastic constants by the DFT code's PBEsol: in a polycrystal 4.12 km/s lengthwise and 2.18 in shear, from a bulk modulus of 17.5 GPa, a shear modulus of 7.8 GPa and a density of 1.64 g/cm³. Its acoustic impedance is 6.8 MRayl.", "The three waves' speeds in km/s are 3.73, 2.73 and 2.73 along a. Over all directions they range from 1.55 to 4.54.", "Debye temperature: 206 K, from a mean speed of 2.38 km/s, which is over the single crystal's directions and weights the slowest waves most.", "Cahill's model gives 0.39 W/(m K) at 300 K for the conductivity that its lattice would have as a glass, which is roughly the least that it could have.", "In PBEsol it is a metal, whose electrons carry and scatter heat, so Slack's estimate is left out."]}, "run_times": {"this_calculation": ["PBEsol relaxation in a fixed cell for the elastic constants, 2 runs (1 atom, 21×21×21 k-mesh, 1 step): 4 s each on 4 vCPUs (AMD EPYC)."]}}